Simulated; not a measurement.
{"formula": "YCdZn", "space_group": "P-62m", "property": "plasma frequency and Fermi velocity", "method": {"name": "r²SCAN", "program": "The DFT code and BoltzTraP2 26.3.1", "known_error": "In our tests on 28 metals, its plasma frequencies missed the measured ones by 13% in the median and were mostly too high, most of all in the magnets Fe and FeSn, at 1.7 and 2.6 times the measured."}, "notes": ["BoltzTraP2 interpolated the bands from 228 irreducible k-points. The sums over the Fermi surface are at 300 K, without spin–orbit coupling. The plasma frequency is Drude's, unscreened. All electrons are taken to have one mean free path λ, which isn't calculated. Correlations that make electrons heavier are left out."], "values": {"plasma_frequency_eV": 3.56, "rms_fermi_velocity_1e5_m_per_s": 4.33, "resistivity_times_mean_free_path_1e-16_ohm_m2": 18.2, "lowest_plasma_frequency_eV": 2.39, "highest_plasma_frequency_eV": 5.16, "resistivity_times_mean_free_path_along_best_axis_1e-16_ohm_m2": 9.06, "resistivity_times_mean_free_path_along_worst_axis_1e-16_ohm_m2": 37.0}, "structure": {"cell": {"a": 7.525, "c": 4.004}, "sites": [["Y", "3f", 0.4105, 0, 0], ["Cd", "3g", 0.7454, 0, 0.5], ["Zn", "1a", 0, 0, 0], ["Zn", "2d", "1/3", "2/3", 0.5]], "relaxed_in": "r²SCAN", "starting_structure": "a calculated one from the Open Quantum Materials Database"}, "ground_state": {"method": "r²SCAN", "program": "dft", "energy_above_hull_meV_per_atom": 0, "magnetic_order": "none"}, "notes_on_the_results": {"notes": ["The plasma frequency is 2.39 eV in the ab plane and 5.16 along c, with a root mean square of 3.56. On their own k-mesh, these sums have 0.57 states per eV and atom at the Fermi level.", "The resistivity times λ is 37.0 × 10⁻¹⁶ Ω m² in the ab plane and 9.06 along c, with a harmonic mean of 18.2."]}, "run_times": {"this_property": ["r²SCAN single point with band energies, 2 runs (9 atoms, 270 k-points): 22 s (bands at 49 k-points) and 31 s (bands at 108 k-points) on 4 vCPUs (Intel Xeon).", "r²SCAN single point with band energies, 3 runs (9 atoms, 270 k-points): from 15 s (bands at 228 k-points) to 33 s (bands at 320 k-points) on 16 vCPUs (Intel Xeon), summing to 80 s.", "BoltzTraP2, band interpolation and Boltzmann transport, 3 runs (9 atoms, 6 bands): from 6 s (49 irreducible k-points) to 9 s (228 irreducible k-points) on 4 vCPUs (AMD EPYC), summing to 21 s.", "Together these used 26 vCPU-minutes."]}}